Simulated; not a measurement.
{"formula": "Pt2MnGa", "space_group": "P4/mmm", "property": "relaxed structure and formation energy", "method": {"name": "r²SCAN", "program": "our DFT code", "known_error": "On magnetic metals in our tests, it missed measured formation enthalpies by 0.08 eV per atom and volumes by 2% on average. Its competing phases and elements may have used any of our builds. Put on one zero, their energies agreed within 0.13 meV per atom in nine of ten, but about one magnetic run in fifty ended in another state."}, "notes": ["A learned potential took the relaxation's first steps, and DFT finished it. No distortion of lower symmetry was looked for, except any that an order of spins or orbitals brings, so the crystal may be unstable against one.", "The values with spin–orbit coupling rest on a further run, with no atom moved and the spins started along c. All the others leave it out. In our tests on six compounds, our DFT code and VASP differed by 0.01 eV per atom on average in the coupling's effect on the formation energy.", "The hull is built from a list of measured and predicted phases of these elements, in the same method. Most of those were relaxed by a learned potential and then loosely by DFT, which in a few left the potential's cell as it was.", "In our tests the cohesive energies of 22 transition metals missed by 0.4 eV per atom on average, and a compound carries its elements' errors in proportion.", "The states at the Fermi level are averaged over about 0.1 eV.", "r²SCAN can give a metal moments that are too large, or that the real one lacks, and can choose the wrong order."], "values": {"formation_energy_eV_per_atom": -0.713, "energy_above_hull_meV_per_atom": 21, "cohesive_energy_eV_per_atom": 5.07, "band_gap_eV": 0.0, "states_at_fermi_level_per_eV_per_atom": 0.2, "unenhanced_sommerfeld_coefficient_mJ_per_K2_per_mol_of_atoms": 0.48, "density_g_per_cm3": 14.55, "volume_Å3_per_atom": 14.69, "magnetic_order": "antiferromagnetic", "kind_of_order_is_decided_in_this_method": true, "net_moment_μB_per_formula_unit": 0.0, "formation_energy_with_spin_orbit_eV_per_atom": -0.685, "band_gap_with_spin_orbit_eV": 0.0, "states_at_fermi_level_with_spin_orbit_per_eV_per_atom": 0.2, "dimensions_of_bonding": 3, "is_polar": false, "nearest_neighbours_Å": {"Pt–Ga": 2.71, "Pt–Mn": 2.71}, "neighbours": {"Pt": "4 Mn at 2.71 Å, 4 Ga at 2.71 Å and 4 Pt at 2.84 Å [cuboctahedron]", "Mn": "8 Pt at 2.71 Å and 4 Ga at 2.84 Å [cuboctahedron]", "Ga": "8 Pt at 2.71 Å and 4 Mn at 2.84 Å [cuboctahedron]"}, "shortest_distances_of_other_pairs_Å": {"Mn–Mn": 3.65, "Ga–Ga": 3.65}, "lowest_mixture_of_other_formulas": [{"formula": "PtGa", "space_group": "P6_3/mmc", "share_of_atoms": 0.5, "formation_energy_eV_per_atom": -0.708, "structure_is_from": "Alexandria"}, {"formula": "MnPt", "space_group": "P4/mmm", "share_of_atoms": 0.5, "formation_energy_eV_per_atom": -0.76, "structure_is_from": "the Materials Project"}], "energy_above_that_mixture_meV_per_atom": 21}, "structure": {"cell": {"a": 4.013, "c": 3.647}, "sites": [["Pt", "2e", 0, 0.5, 0.5], ["Mn", "1a", 0, 0, 0], ["Ga", "1c", 0.5, 0.5, 0]], "relaxed_in": "r²SCAN", "before_relaxation": {"source": "a calculated one from the Open Quantum Materials Database", "space_group": "P4/mmm", "cell": {"a": 4.022, "c": 3.696}, "sites": [["Pt", "2e", 0, 0.5, 0.5], ["Mn", "1a", 0, 0, 0], ["Ga", "1c", 0.5, 0.5, 0]]}}, "notes_on_the_results": {"notes": ["The formation energy is relative to fcc Pt, antiferromagnetic δ-Mn (lower in r²SCAN than its usual form) and α-Ga.", "Another structure of this formula, one built by analogy with a form of Ni₂MnGa, in space group I4/mmm, lies 10 meV per atom above the crystal."]}, "run_times": {"relaxation_and_ground_state": ["The learned potential PET-OMat, first guess at the structure, which DFT may not use (4 atoms): 8 s on 4 vCPUs (AMD EPYC).", "Our DFT code, r²SCAN single point, 10 runs (spin-polarised): from 6 s (4 atoms, 504 k-points, light settings) to 24 s (8 atoms, 720 k-points) on 4 vCPUs (Intel Xeon), summing to 1.9 min.", "Our DFT code, r²SCAN relaxation (4 atoms, 640 k-points, spin-polarised, 5 steps): 17 s on 4 vCPUs (Intel Xeon).", "Our DFT code, r²SCAN relaxation, 3 runs (spin-polarised): from 6 s (8 atoms, 320 k-points, 4 steps) to 17 s (8 atoms, 720 k-points, 5 steps) on 16 vCPUs (Intel Xeon), summing to 33 s.", "Our DFT code, r²SCAN single point with band energies (8 atoms, 720 k-points, bands at 188 k-points, spin-polarised): 15 s on 16 vCPUs (Intel Xeon).", "Our DFT code, r²SCAN single point with density of states (8 atoms, 200 k-points, 1,600-point k-mesh for the density of states, spin-polarised): 9 s on 16 vCPUs (Intel Xeon).", "Our DFT code, r²SCAN+SOC single point with density of states (8 atoms, 200 k-points, 1,600-point k-mesh for the density of states): 29 s on 16 vCPUs (Intel Xeon).", "Together these used 32 vCPU-minutes."]}}